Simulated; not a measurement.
{"formula": "BiIn2CrS6", "space_group": "P2_1/m", "property": "magnetic moments under pressure", "method": {"name": "r²SCAN+rVV10, from cells of slightly less and more volume with the shape and atoms relaxed, at 0 K", "program": "dft", "known_error": "In our tests of r²SCAN on three strongly magnetic metals, the net moment's fall with pressure was within 12% of the measured one in two of them, but three times too small in YFe₂, and in 29 crystals whose d ln m/d ln V was 1 or more, another meta-GGA found no magnetic order in half, and typically differed by a factor of two in the rest."}, "notes": ["The values leave out spin–orbit coupling.", "The remaining notes are on the crystal's structure and ground state.", "Without a U, r²SCAN+rVV10 can turn an insulating sulfide or selenide with moments into a metal, as r²SCAN did GaV₄S₈ in our tests, though most such metals had no gap in HSE06 either.", "r²SCAN+rVV10 can give a metal moments that are too large, or that the real one lacks, and can choose the wrong order."], "caution": "The crystal's structure or ground state is in some doubt; see the notes after the results.", "values": {"log_moment_slope_with_log_volume": null, "hydrostatic_bulk_modulus_GPa": null}, "structure": {"cell": {"a": 11.129, "b": 3.828, "c": 12.235, "beta": 116.25}, "sites": [["Bi", "2e", 0.2022, 0.25, 0.11], ["In", "2e", 0.592, 0.25, 0.1431], ["In", "2e", 0.9671, 0.25, 0.7208], ["Cr", "2e", 0.2719, 0.25, 0.5935], ["S", "2e", 0.0718, 0.25, 0.4273], ["S", "2e", 0.2298, 0.25, 0.7616], ["S", "2e", 0.5887, 0.25, 0.9315], ["S", "2e", 0.6065, 0.25, 0.3695], ["S", "2e", 0.7347, 0.25, 0.723], ["S", "2e", 0.9605, 0.25, 0.1061]], "relaxed_in": "r²SCAN+rVV10", "starting_structure": "a calculated one from the Open Quantum Materials Database"}, "ground_state": {"method": "r²SCAN+rVV10", "program": "dft", "energy_above_hull_meV_per_atom": 128, "magnetic_order": "antiferromagnetic", "kind_of_order_is_decided_in_this_method": false}, "notes_on_the_results": {"notes": ["Under pressure the structure rearranges, with atoms moving by up to 0.12 Å, so the numbers that follow may be far off, and don't count as results. With 2% less and more volume (steps of 0.02 in ln V), and the shape and atoms relaxed, in the same magnetic order, the pressure changes by +0.67 and −0.49 GPa, which is a bulk modulus of 28.9 GPa. Each 1% of volume changes a by 0.37%, b by 0.17% and c by 0.56%, and the angles too. The integral of the spin density's size, which is 0.36 μB per atom, changes by −0.14% when squeezed and by +0.26% when stretched, so d ln m/d ln V is 0.10.", "The remaining notes are on the crystal's structure and ground state.", "Started from a learned potential's guess instead, DFT relaxes the crystal into another form, with space group P2_1/m and 23.88 Å³ per atom, which is 34 meV per atom lower, and which the energy above the hull doesn't count.", "The magnetic order is undecided, since the lowest states are too close to rank with confidence."]}, "run_times": {"this_property": ["r²SCAN+rVV10 relaxation in a fixed cell, 7 runs (40 atoms, 96 k-points, spin-polarised): from 95 s (1 step) to 8.3 min (7 steps) on 16 vCPUs, summing to 37 min."]}}